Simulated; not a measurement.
{"formula": "Cs2CdSnF6", "space_group": "P4/mmm", "property": "orbital make-up of the electronic states", "method": {"name": "r²SCAN, with Löwdin's projections of the states", "program": "our DFT code", "known_error": "In our tests on 61 crystals, our DFT code and VASP agreed within 0.05 eV on a centre and 1 point on a share nine times in ten, but another choice of orbitals often changes a share by 10 to 60% of itself, and typically moves a centre by 0.1 eV, or by 0.3 for an early metal's d and 0.7 for a metal's p."}, "notes": ["Our DFT code projects the states on free atoms' orbitals, made orthogonal by Löwdin's method, and our own script averages over energy, so counts and shares are approximate.", "A shell's centre is the mean energy of the middle 80% of its filled states, over all its element's atoms, and its marks are the means around their 10% and 90% points. Its count includes its share of the bonds, so a formally empty shell has one too.", "What a shell has below the lowest energy that is counted, as in the 2s bands of N, O and F, is left out, so its count can be short.", "In our tests against measurement (in arXiv:1505.05245 and arXiv:2007.11150), r²SCAN put the d states of Zn and Cd 1.6 to 3.2 eV too high.", "Energies are from the valence-band top, and states are counted down to −12 eV, or −17 for Cs 5p, Cd 4d and Sn 5s. A shell may have gaps between its marks, so its centre is a mean and needn't be a level. Weight in a distant band can pull a mark far out, and the centre too.", "The shares of the highest filled and the lowest empty state are means over any states that are degenerate with them. Those within 0.3 eV can differ, since a flatter band nearby can outweigh that state.", "The empty d shell of Cs isn't projected on, so the other atoms' shares take in part of that weight.", "These states are calculated without spin–orbit coupling, which would split Cs 5p and Sn 5p.", "The remaining notes are on the crystal's structure and ground state.", "The gap of a halide in r²SCAN is typically 25 to 35% too narrow, by our tests."], "caution": "Some of these results are doubtful; see the notes after them.", "values": {"filled_shells": {"Cs 5p": {"electrons_per_atom": 5.9, "centre_eV": -8.8, "lower_mark_eV": -9.2, "upper_mark_eV": -7.9}, "Cd 4d": {"electrons_per_atom": 9.9, "centre_eV": -8.71, "lower_mark_eV": -9.3, "upper_mark_eV": -6.7}, "Sn 5s": {"electrons_per_atom": 1.8, "centre_eV": -4.58, "lower_mark_eV": -9.1, "upper_mark_eV": -0.9}, "Sn 5p": {"electrons_per_atom": 0.8, "centre_eV": -6.39, "lower_mark_eV": -8.7, "upper_mark_eV": -3.1}, "F 2p": {"electrons_per_atom": 5.7, "centre_eV": -5.22, "lower_mark_eV": -7.3, "upper_mark_eV": -4.5}}, "shares_within_0.3_eV_of_the_valence_band_top_percent": {"Sn 5s": 51, "F 2p": 43, "Sn 5p": 2, "the rest": 3}, "shares_within_0.3_eV_of_the_conduction_band_bottom_percent": {"Sn 5p": 10, "F 2p": 8, "Sn 5s": 1, "the rest": 81}, "shares_of_the_highest_filled_state_percent": {"Sn 5s": 51, "F 2p": 45, "Cd 4d": 1, "the rest": 3}, "shares_of_the_lowest_empty_state_percent": {"Sn 5p": 11, "F 2p": 6, "the rest": 83}}, "structure": {"cell": {"a": 4.616, "c": 9.204}, "sites": [["Cs", "2g", 0, 0, 0.2374], ["Cd", "1c", 0.5, 0.5, 0], ["Sn", "1d", 0.5, 0.5, 0.5], ["F", "2e", 0, 0.5, 0.5], ["F", "2f", 0, 0.5, 0], ["F", "2h", 0.5, 0.5, 0.2374]], "relaxed_in": "r²SCAN", "starting_structure": "a calculated one from the Alexandria database"}, "ground_state": {"method": "r²SCAN", "program": "our DFT code", "energy_above_hull_meV_per_atom": 75, "magnetic_order": "none"}, "notes_on_the_results": {"notes": ["The highest energy at which Cs 5p holds most of the states is −8.65 eV, with no empty range between that and the next filled states.", "The rest of the states lies in shells that aren't named, such as most elements' outer s, or in no orbital, as between the atoms. At the conduction-band bottom it is so large that the named shells are a poor description. Most metals' empty p shells aren't projected on, so their neighbours' counts and shares take in part of that weight."]}, "run_times": {"this_property": ["Our DFT code, r²SCAN single point with density of states (10 atoms, 108 k-points, 864-point k-mesh for the density of states): 14 s on 16 vCPUs (Intel Xeon)."]}}